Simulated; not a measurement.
{"formula": "K3NaTh2O6", "space_group": "C2/c", "property": "point defect", "of": {"defect": "Na vacancy"}, "method": {"name": "HSE06 supercell at one k-point, with the atoms held where r²SCAN left them after a search in PBEsol, and corrected for its size", "program": "VASP 6.6.1, with our DFT code for the band gap and the permittivities, and pydefect 0.10.1 for the correction", "known_error": "This sort of defect wasn't checked systematically, but donors' levels deeper than 0.1 eV were 0.3 eV from measured ones on average, and anion vacancies' 0.5 eV; it binds localised holes less deeply than our study in r²SCAN, by up to 2 eV in the widest gaps."}, "notes": ["Charges from +1 to −1 were calculated, in a supercell of 72 atoms whose images lie 10.9 Å apart. There, at one mean-value k-point, away from Γ, VASP relaxed eight defect structures with PBEsol, and then, with r²SCAN, the best at each charge that the defect held. A relaxation stops, often at its first step in the second functional, once it is predicted to gain under 4 meV more in the first or 8 meV in the second, and that gain is counted. One that runs out of steps may have up to 50 meV left. The size correction (after Kumagai and Oba) uses a static permittivity of 8.9 to 14.8 by axis.", "The remaining notes are on the crystal's structure and ground state.", "The gap in r²SCAN is typically 20 to 30% too narrow, by our tests.", "With spin–orbit coupling a gap in r²SCAN is usually too narrow, so it needn't be nearer the real one than the gap without."], "caution": "Some of these results are doubtful; see the notes after them.", "structure": {"cell": {"a": 6.292, "b": 10.904, "c": 12.613, "beta": 99.54}, "sites": [["K", "4c", 0.25, 0.25, 0], ["K", "8f", 0.2326, 0.0776, 0.4998], ["Na", "4e", 0, 0.9164, 0.25], ["Th", "4e", 0, 0.2506, 0.25], ["Th", "4e", 0, 0.5833, 0.25], ["O", "8f", 0.0991, 0.4166, 0.1517], ["O", "8f", 0.151, 0.2671, 0.6521], ["O", "8f", 0.1503, 0.0995, 0.1527]], "relaxed_in": "r²SCAN", "starting_structure": "a measured one from the Crystallography Open Database"}, "values": {"host_band_gap_eV": 5.26, "stable_charges": [0, -1], "further_charges_may_be_stable": true, "transition_levels": [{"charges": "0/-1", "above_valence_band_eV": 0.61, "below_conduction_band_eV": 4.66}]}, "ground_state": {"method": "r²SCAN", "program": "our DFT code", "energy_above_hull_meV_per_atom": 3, "magnetic_order": "none"}, "notes_on_the_results": {"notes": ["VASP then ran HSE06 on two of the defect's structures and on the perfect cell, with the atoms held. Those are the states that were stable in r²SCAN or might become so, and the hybrid hasn't tested any other charge. The valence-band top is the perfect cell's highest level, moved by r²SCAN's step from its k-point to the true top, and the gap of 5.3 eV is HSE06's by our DFT code. These values leave out spin–orbit coupling, which narrows the ground state's gap by 0.22 eV.", "As the Fermi level rises through the gap, the defect's charge goes from 0 to −1. (0/−1) lies 0.61 eV above the valence-band top and 4.66 eV below the conduction-band bottom. No positive state was found to be stable in the gap (but no starting structure put a second hole into the first one's distortion).", "Counting from the valence-band top, the study from r²SCAN's energies, in the same gap, has (0/−1) at 1.10 eV. That study's energy at a charge of 0 isn't plain r²SCAN's, whose self-interaction tends to spread a carrier. The trapped hole's energy is taken from its orbital, as calculated in the same structure without that carrier.", "At a charge of −1, its 6 nearest O (at first 2.61 Å away) move about 0.15 Å outwards. At a charge of 0, with one unpaired electron and 72% of the atoms' spin on two O, its 6 nearest O (at first 2.61 Å away) move about 0.2 Å outwards.", "With self-interaction taken out, the study in r²SCAN traps a hole 1.10 eV from the valence-band top, at a charge of 0. Methods can differ by half an eV or more on such a carrier, even on one structure.", "HSE06 often makes so wide a gap too narrow, by a few tenths of an eV or, in the widest, by over 2 eV, so levels may lie further from one edge or both than is given, and one just inside the true gap may be missed."]}, "run_times": {"this_property": ["Our DFT code, r²SCAN single point (24 atoms, 30 k-points): 11 s on 4 vCPUs (AMD EPYC).", "Our DFT code, HSE06 single point with band energies (24 atoms, 12 k-points, bands at 1 k-point): 1.8 min on 16 vCPUs (Intel Xeon).", "Our DFT code, r²SCAN single point with band energies (24 atoms, 50 k-points, bands at 4 k-points): 15 s on 16 vCPUs (Intel Xeon).", "Our DFT code, r²SCAN DFPT Γ-point phonons, permittivity and Born charges with their ground state (24 atoms, 30 k-points, further k-points of its own for the field's response): 64 s on 16 vCPUs (AMD EPYC).", "pydefect, finite-size charge corrections, 14 runs: 2 to 4 s each on 4 vCPUs, summing to 38 s.", "Its runs, timed or not, include those on the perfect crystal, and the semilocal search for the defect's structures."]}}